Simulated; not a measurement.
{"formula": "CsPbF3", "space_group": "Pm-3m", "property": "electronic permittivity and Born charges", "method": {"name": "HSE06 perturbation theory, with the ions held, on the structure from r²SCAN", "program": "dft", "known_error": "In our tests of HSE06 on 19 crystals without moments, the electronic permittivity was typically 2% from the measured one, and at worst 35% too low."}, "notes": ["The indices and the reflectance, at normal incidence, hold well below the gap and above the vibrations, and the polarisability is by Clausius and Mossotti's relation.", "Tensors have x along a and y in the plane of a and b, and a Born tensor is that of the atom at its site's listed position, with a row for each direction of the field.", "The values leave out spin–orbit coupling.", "The remaining notes are on the crystal's structure and ground state.", "A real form can lie above another if it is made at high pressure or temperature. DFT can also misrank two forms, as r²SCAN puts rutile above anatase, and hcp Co above bcc.", "Without spin–orbit coupling, the gap in r²SCAN of a halide of Tl or Pb is typically about 10% too narrow.", "With spin–orbit coupling a gap in r²SCAN is usually too narrow, so it needn't be nearer the real one than the gap without."], "caution": "Some of these results are doubtful; see the notes after them.", "structure": {"cell": {"a": 4.832}, "sites": [["Cs", "1a", 0, 0, 0], ["Pb", "1b", 0.5, 0.5, 0.5], ["F", "3c", 0, 0.5, 0.5]], "relaxed_in": "r²SCAN", "starting_structure": "a measured one from the Crystallography Open Database"}, "values": {"electronic_permittivity": 2.72, "refractive_index": 1.65, "principal_refractive_indices": [1.649, 1.649, 1.649], "birefringence": 0.0, "reflectance_below_the_gap": 0.06, "electronic_polarisability_Å3_per_formula_unit": 9.82, "electronic_permittivity_tensor": [[2.72, 0, 0], [0, 2.72, 0], [0, 0, 2.72]], "born_charges_e": [{"site": "Cs", "mean": 1.3}, {"site": "Pb", "mean": 3.24}, {"site": "F", "mean": -1.51, "tensor": [[-3.06, 0, 0], [0, -0.74, 0], [0, 0, -0.74]]}]}, "measured": ["The measured refractive index is 1.599 (Swanson et al., NBS Monograph 25, Section 8, 1970).", "An index that is measured with visible or near-infrared light lies above its long-wavelength limit, and the more so the nearer the light is to the gap."], "ground_state": {"method": "r²SCAN", "program": "dft", "energy_above_hull_meV_per_atom": 13, "magnetic_order": "none"}, "notes_on_the_results": {"notes": ["The structure's stability wasn't tested in HSE06. In r²SCAN a vibration at Γ is imaginary, at 67i cm⁻¹.", "The remaining notes are on the crystal's structure and ground state.", "The crystal lies 13 meV per atom above another structure of this formula, one built by analogy with a form of CsSnF₃, in space group Pnma."]}, "run_times": {"this_property": ["HSE06 single point (5 atoms, 3×3×3 k-mesh): 6 s on 16 vCPUs (Intel Xeon).", "HSE06 DFPT permittivity and Born charges with their ground state (5 atoms, 3×3×3 k-mesh, further k-points of its own for the field's response): 13 s on 16 vCPUs (AMD EPYC).", "Together these used 5.1 vCPU-minutes."]}}